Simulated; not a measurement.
{"formula": "Rb2HgGa2Cl6", "space_group": "P-1", "property": "electric field gradients and quadrupole couplings", "method": {"name": "r²SCAN+rVV10", "program": "dft", "known_error": "These runs use's own PAW data, which differ from the ground state's."}, "notes": ["The gradients are for atoms at rest. Vzz is the tensor's principal value of largest size. A coupling is the size of eQVzz/h, for the isotope's tabulated quadrupole moment Q (Stone, IAEA, INDC(NDS)-0833, 2021). A site's number counts its element's sites in the structure's order.", "Spin–orbit coupling is left out, which can move the gradients at and beside Hg. In our tests it moved some heavy elements' by next to nothing, and Bi's in Bi₂Se₃ by over half.", "We haven't compared a gradient at Hg with measurement, so the known error doesn't cover it.", "The remaining notes are on the crystal's structure and ground state.", "The gap of a halide in r²SCAN+rVV10 is typically 25 to 35% too narrow, by our tests."], "caution": "Some of these results are doubtful; see the notes after them.", "structure": {"cell": {"a": 6.547, "b": 7.987, "c": 8.83, "alpha": 83.93, "beta": 58.61, "gamma": 68.58}, "sites": [["Rb", "2i", 0.5215, 0.1973, 0.728], ["Hg", "1a", 0, 0, 0], ["Ga", "2i", 0.1777, 0.3621, 0.4184], ["Cl", "2i", 0.2313, 0.2415, 0.1766], ["Cl", "2i", 0.1366, 0.1363, 0.5971], ["Cl", "2i", 0.564, 0.3626, 0.3269]], "relaxed_in": "r²SCAN+rVV10", "starting_structure": "a calculated one from the Alexandria database"}, "values": {"sites": {"Rb": {"Vzz_1e21_V_per_m2": 1.5, "asymmetry": 0.44, "isotope": "87Rb", "quadrupole_coupling_size_MHz": 4.84, "highest_NQR_line_MHz": 2.5}, "Hg": {"Vzz_1e21_V_per_m2": 7.0, "asymmetry": 0.83, "Vzz_axis": "at 73° to its shortest bond (to Cl)", "isotope": "201Hg", "quadrupole_coupling_size_MHz": 65.5, "highest_NQR_line_MHz": 36.3}, "Ga": {"Vzz_1e21_V_per_m2": -10.4, "asymmetry": 0.25, "isotope": "69Ga", "quadrupole_coupling_size_MHz": 42.8, "highest_NQR_line_MHz": 21.6}, "Cl1": {"Vzz_1e21_V_per_m2": 15.1, "asymmetry": 0.16, "isotope": "35Cl", "quadrupole_coupling_size_MHz": 29.8, "highest_NQR_line_MHz": 15.0}, "Cl2": {"Vzz_1e21_V_per_m2": 12.4, "asymmetry": 0.11, "isotope": "35Cl", "quadrupole_coupling_size_MHz": 24.4, "highest_NQR_line_MHz": 12.2}, "Cl3": {"Vzz_1e21_V_per_m2": 14.4, "asymmetry": 0.23, "isotope": "35Cl", "quadrupole_coupling_size_MHz": 28.5, "highest_NQR_line_MHz": 14.4}}}, "ground_state": {"method": "r²SCAN+rVV10", "program": "dft", "energy_above_hull_meV_per_atom": 77, "magnetic_order": "none"}, "notes_on_the_results": {"notes": ["Where the asymmetry is near 1, Vzz's sign and axis say little.", "The remaining notes are on the crystal's structure and ground state.", "The crystal's relaxation moved far from the starting structure."]}, "run_times": {"this_property": ["r²SCAN+rVV10 single point with electric field gradients (11 atoms, 120 k-points): 57 s on 4 vCPUs (Intel Xeon)."]}}